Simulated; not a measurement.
{"formula": "CoFeTi4S8", "space_group": "P-1", "property": "relaxed structure and formation energy", "method": {"name": "r²SCAN", "program": "dft", "known_error": "On magnetic metals in our tests, it missed measured formation enthalpies by 0.08 eV per atom and volumes by 2% on average. Its competing phases and elements may have used any of our builds. Put on one zero, their energies agreed within 0.13 meV per atom in nine of ten, but about one magnetic run in fifty ended in another state."}, "notes": ["A learned potential took the relaxation's first steps, and DFT finished it. No distortion of lower symmetry was looked for, except any that an order of spins or orbitals brings, so the crystal may be unstable against one.", "The hull is built from a list of measured and predicted phases of these elements, in the same method. Most of those were relaxed by a learned potential and then loosely by DFT, which in a few left the potential's cell as it was.", "In our tests the cohesive energies of 22 transition metals missed by 0.4 eV per atom on average, and a compound carries its elements' errors in proportion.", "The states at the Fermi level are averaged over about 0.1 eV.", "A label such as Ti1 counts that element's sites, in the structure's order.", "Our list of phases has no other structure of this formula, so none was compared.", "The relaxed crystal is itself among the listed phases, one from the Materials Project.", "Without a U, r²SCAN can turn an insulating sulfide or selenide with moments into a metal, as r²SCAN did GaV₄S₈ in our tests, though most such metals had no gap in HSE06 either.", "r²SCAN can give a metal moments that are too large, or that the real one lacks, and can choose the wrong order."], "values": {"formation_energy_eV_per_atom": -1.334, "energy_above_hull_meV_per_atom": 11, "cohesive_energy_eV_per_atom": 5.03, "band_gap_eV": 0.0, "states_at_fermi_level_per_eV_per_atom": 0.4, "unenhanced_sommerfeld_coefficient_mJ_per_K2_per_mol_of_atoms": 0.93, "density_g_per_cm3": 4.01, "volume_Å3_per_atom": 16.66, "magnetic_order": "ferrimagnetic", "kind_of_order_is_decided_in_this_method": true, "net_moment_μB_per_formula_unit": 3.43, "dimensions_of_bonding": 3, "is_polar": false, "nearest_neighbours_Å": {"Co–S": 2.38, "Fe–S": 2.4, "Ti–S": 2.41}, "neighbours": {"Co": "6 S (2 at 2.38, 2 at 2.44 and 2 at 2.45 Å) and 2 Ti at 2.91 Å [CoS₆ octahedron]", "Fe": "6 S (2 at 2.40 and 4 at 2.46 Å) and 2 Ti at 2.92 Å [FeS₆ octahedron]", "Ti1": "6 S at 2.41 to 2.50 Å and 1 Fe at 2.92 Å [TiS₆ octahedron, angles 87 to 94°]", "Ti2": "6 S (3 at 2.42, 2 at 2.47 and 1 at 2.48 Å) and 1 Co at 2.91 Å [TiS₆ octahedron, angles 87 to 94°]", "S1 and S2": "1 Co at 2.44 to 2.45 Å, 1 Fe at 2.46 Å and 3 Ti at 2.47 to 2.50 Å", "S3": "1 Fe at 2.40 Å and 3 Ti (1 at 2.41, 1 at 2.42 and 1 at 2.43 Å)", "S4": "1 Co at 2.38 Å and 3 Ti at 2.42 Å"}, "shortest_distances_of_other_pairs_Å": {"Ti–Ti": 3.29, "Co–Fe": 3.42}, "lowest_mixture_of_other_formulas": [{"formula": "CoTi3S6", "space_group": "R-3", "share_of_atoms": 0.476, "formation_energy_eV_per_atom": -1.406, "structure_is_from": "the Materials Project"}, {"formula": "FeTi3S6", "space_group": "R-3", "share_of_atoms": 0.476, "formation_energy_eV_per_atom": -1.397, "structure_is_from": "the Materials Project"}, {"formula": "FeCo", "space_group": "Pm-3m", "share_of_atoms": 0.048, "formation_energy_eV_per_atom": -0.219, "structure_is_from": "the Materials Project"}], "energy_above_that_mixture_meV_per_atom": 11}, "structure": {"cell": {"a": 5.959, "b": 6.676, "c": 6.845, "alpha": 75.15, "beta": 90.02, "gamma": 63.37}, "sites": [["Co", "1a", 0, 0, 0], ["Fe", "1b", 0, 0, 0.5], ["Ti", "2i", 0.2693, 0.4902, 0.6276], ["Ti", "2i", 0.2674, 0.4907, 0.1269], ["S", "2i", 0.0375, 0.2553, 0.688], ["S", "2i", 0.0377, 0.2542, 0.1848], ["S", "2i", 0.4498, 0.7588, 0.5603], ["S", "2i", 0.4476, 0.759, 0.0602]], "relaxed_in": "r²SCAN", "before_relaxation": {"source": "a calculated one from the Materials Project", "space_group": "P-1", "cell": {"a": 5.797, "b": 6.48, "c": 6.748, "alpha": 74.92, "beta": 89.99, "gamma": 63.57}, "sites": [["Co", "1a", 0, 0, 0], ["Fe", "1b", 0, 0, 0.5], ["Ti", "2i", 0.2634, 0.489, 0.6291], ["Ti", "2i", 0.263, 0.4902, 0.1271], ["S", "2i", 0.0452, 0.2333, 0.6891], ["S", "2i", 0.0454, 0.2357, 0.1941], ["S", "2i", 0.4429, 0.771, 0.5578], ["S", "2i", 0.445, 0.7692, 0.058]]}}, "notes_on_the_results": {"notes": ["Through its 6 S, Co shares faces with 2 Ti, edges with 2 Fe, and corners with 12 Ti. Through its 6 S, Fe shares faces with 2 Ti, edges with 2 Co, and corners with 12 Ti. Through its 6 S, Ti1 shares a face with 1 Fe, edges with 6 Ti, and corners with 4 Co and 2 Fe. Through its 6 S, Ti2 shares a face with 1 Co, edges with 6 Ti, and corners with 2 Co and 4 Fe.", "The formation energy is relative to ferromagnetic fcc Co (lower in r²SCAN than its usual form), ferromagnetic bcc Fe, ω-Ti (lower in r²SCAN than its usual form) and orthorhombic S₈."]}, "run_times": {"relaxation_and_ground_state": ["The learned potential PET-OMat, first guess at the structure, which DFT may not use (14 atoms): 10 s on 4 vCPUs (AMD EPYC).", "r²SCAN single point (14 atoms, 48 k-points, spin-polarised): 27 s on 4 vCPUs (AMD EPYC).", "r²SCAN single point, 25 runs: from 11 s (14 atoms, 216 k-points, light settings) to 2.6 min (56 atoms, 120 k-points, spin-polarised) on 16 vCPUs (AMD EPYC), summing to 19 min.", "r²SCAN relaxation, 3 runs (spin-polarised): from 49 s (28 atoms, 96 k-points, 4 steps) to 2.2 min (56 atoms, 54 k-points, 5 steps) on 16 vCPUs (AMD EPYC), summing to 3.9 min.", "r²SCAN single point (14 atoms, 216 k-points, spin-polarised, light settings): 53 s on 16 vCPUs (AMD EPYC).", "r²SCAN single point with band energies (14 atoms, 480 k-points, bands at 484 k-points, spin-polarised): 68 s on 16 vCPUs (AMD EPYC).", "Together these used 6.6 vCPU-hours."]}}